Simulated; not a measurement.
{"formula": "Cu3VO4", "space_group": "I-42m", "property": "shifts of the vibrations at Γ with pressure", "method": {"name": "harmonic modes at Γ, from force constants by perturbation theory in r²SCAN, in cells with 2% less and more volume, with the shape and atoms relaxed", "program": "The DFT code, with our own scripts for the modes and their slopes", "known_error": "In our tests on 14 insulators without moments, half of 62 measured slopes, all under 10 cm⁻¹ per GPa, were met within 0.4, and nine in ten within 1.1."}, "notes": ["A Grüneisen parameter is −d ln ν/d ln V, and a slope is that times the frequency over the bulk modulus, both at zero pressure and 0 K.", "A line whose frequency is imaginary or zero is given no shift.", "Under 50 cm⁻¹ neither a Grüneisen parameter nor a slope counts as a value, since a small error in the forces can change them much.", "In our tests, two codes' Grüneisen parameters differed by up to 0.15 for lines above 170 cm⁻¹, and mostly by up to 0.4 for those from 90 to 150, and none under 90 was compared. For a line near 90 cm⁻¹ that pressure softens fast, they were −5.9 and −4.4.", "Polar modes are taken at their transverse frequencies.", "A negative frequency is an imaginary one.", "Wavevectors q are in the reciprocal axes of the conventional cell.", "The remaining notes are on the crystal's structure and ground state.", "A real form can lie above another if it is made at high pressure or temperature. DFT can also misrank two forms, as r²SCAN puts rutile above anatase, and hcp Co above bcc.", "r²SCAN binds monovalent Cu in oxides too weakly against divalent Cu and the metal, by about 0.1 eV for each Cu atom in our test against measurement. So it makes Cu₂O unstable against CuO and Cu, though the real one is stable.", "r²SCAN puts Cu's and Ag's filled d levels too high, so such a compound's gap is typically 0.8 to 1.5 eV too narrow, and can close."], "caution": "Some of these results are doubtful; see the notes after them.", "values": {"highest_mode_slope_cm-1_per_GPa": 4.0, "highest_mode_gruneisen_parameter": 0.77, "least_gruneisen_parameter_of_modes_from_50_cm-1": -3.8, "modes": [{"frequency_cm-1": -53, "symmetry": "B2", "allowed_in": "Raman and infrared", "gruneisen_parameter": null, "slope_cm-1_per_GPa": null, "kinetic_energy_and_motion": "Cu 79%"}, {"frequency_cm-1": -50, "symmetry": "E", "allowed_in": "Raman and infrared", "gruneisen_parameter": null, "slope_cm-1_per_GPa": null, "kinetic_energy_and_motion": "Cu 89%"}, {"frequency_cm-1": 49, "symmetry": "E", "allowed_in": "Raman and infrared", "gruneisen_parameter": null, "slope_cm-1_per_GPa": null, "kinetic_energy_and_motion": "Cu 73%, V 18%"}, {"frequency_cm-1": 62, "symmetry": "B1", "allowed_in": "Raman", "gruneisen_parameter": -3.8, "slope_cm-1_per_GPa": -1.8, "kinetic_energy_and_motion": "Cu 94%"}, {"frequency_cm-1": 168, "symmetry": "E", "allowed_in": "Raman and infrared", "gruneisen_parameter": 3.6, "slope_cm-1_per_GPa": 4.5, "kinetic_energy_and_motion": "Cu 60%, V 20%, O 20%"}, {"frequency_cm-1": 185, "symmetry": "B2", "allowed_in": "Raman and infrared", "gruneisen_parameter": 2.99, "slope_cm-1_per_GPa": 4.1, "kinetic_energy_and_motion": "Cu 57%, V 24%, O 19%"}, {"frequency_cm-1": 313, "symmetry": "B2", "allowed_in": "Raman and infrared", "gruneisen_parameter": 1.26, "slope_cm-1_per_GPa": 3.0, "kinetic_energy_and_motion": "O 84%; bends VO₄ groups"}, {"frequency_cm-1": 331, "symmetry": "E", "allowed_in": "Raman and infrared", "gruneisen_parameter": 2.76, "slope_cm-1_per_GPa": 6.8, "kinetic_energy_and_motion": "O 89%; turns VO₄ groups"}, {"frequency_cm-1": 349, "symmetry": "E", "allowed_in": "Raman and infrared", "gruneisen_parameter": 1.58, "slope_cm-1_per_GPa": 4.1, "kinetic_energy_and_motion": "O 83%; bends VO₄ groups"}, {"frequency_cm-1": 377, "symmetry": "A2", "allowed_in": "neither Raman nor infrared", "gruneisen_parameter": 2.11, "slope_cm-1_per_GPa": 5.9, "kinetic_energy_and_motion": "O 100%; turns VO₄ groups"}, {"frequency_cm-1": 401, "symmetry": "A1", "allowed_in": "Raman", "gruneisen_parameter": 1.49, "slope_cm-1_per_GPa": 4.5, "kinetic_energy_and_motion": "O 100%; bends VO₄ groups"}, {"frequency_cm-1": 408, "symmetry": "B1", "allowed_in": "Raman", "gruneisen_parameter": 1.83, "slope_cm-1_per_GPa": 5.6, "kinetic_energy_and_motion": "O 94%; bends VO₄ groups"}, {"frequency_cm-1": 690, "symmetry": "A1", "allowed_in": "Raman", "gruneisen_parameter": 0.61, "slope_cm-1_per_GPa": 3.1, "kinetic_energy_and_motion": "O 100%; stretches V–O symmetrically"}, {"frequency_cm-1": 691, "symmetry": "E", "allowed_in": "Raman and infrared", "gruneisen_parameter": 0.8, "slope_cm-1_per_GPa": 4.1, "kinetic_energy_and_motion": "O 68%, V 32%; stretches V–O antisymmetrically"}, {"frequency_cm-1": 694, "symmetry": "B2", "allowed_in": "Raman and infrared", "gruneisen_parameter": 0.77, "slope_cm-1_per_GPa": 4.0, "kinetic_energy_and_motion": "O 69%, V 31%; stretches V–O antisymmetrically"}], "bulk_modulus_GPa": 134, "percent_change_of_axes_for_1_percent_of_volume": {"a": 0.31, "c": 0.38}}, "structure": {"cell": {"a": 4.535, "c": 8.928}, "sites": [["Cu", "2a", 0, 0, 0], ["Cu", "4d", 0, 0.5, 0.25], ["V", "2b", 0, 0, 0.5], ["O", "8i", 0.2242, 0.2242, 0.3866]], "relaxed_in": "r²SCAN", "starting_structure": "a calculated one from the Materials Project"}, "ground_state": {"method": "r²SCAN", "program": "dft", "energy_above_hull_meV_per_atom": 53, "magnetic_order": "none"}, "notes_on_the_results": {"notes": ["The lowest frequency is too near zero to tell whether the crystal would distort, since for such a vibration a real one under 59 cm⁻¹ can't be told from an imaginary one.", "Its harmonic spectrum, by frozen waves, has a mode of 65i cm⁻¹ at q = (1/2, 0, 0), so the crystal may distort at 0 K, and all of this is for the undistorted structure.", "The remaining notes are on the crystal's structure and ground state.", "Another structure of this formula, one built by analogy with a form of Ag₃VO₄, in space group C2/c, lies 24 meV per atom below the crystal."]}, "run_times": {"this_property": ["r²SCAN relaxation in a fixed cell, 5 runs (8 atoms, 432 k-points): from 10 s (1 step) to 20 s (3 steps) on 4 vCPUs (AMD EPYC), summing to 77 s.", "r²SCAN DFPT Γ-point phonons with their ground state, 3 runs (8 atoms, 432 k-points): 27 to 31 s each on 16 vCPUs (AMD EPYC), summing to 87 s.", "Together these used 28 vCPU-minutes."]}}